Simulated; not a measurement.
{"formula": "BaRuO3", "space_group": "Pm-3m", "property": "plasma frequency and Fermi velocity", "method": {"name": "r²SCAN", "program": "The DFT code and BoltzTraP2 26.3.1", "known_error": "In our tests on 28 metals, its plasma frequencies missed the measured ones by 13% in the median and were mostly too high, most of all in the magnets Fe and FeSn, at 1.7 and 2.6 times the measured."}, "notes": ["BoltzTraP2 interpolated the bands from 140 irreducible k-points. The sums over the Fermi surface are at 300 K, without spin–orbit coupling. The plasma frequency is Drude's, unscreened. All electrons are taken to have one mean free path λ, which isn't calculated. Correlations that make electrons heavier are left out.", "These are the figures of the magnetic order that is given, and can change much with that order.", "The remaining notes are on the crystal's structure and ground state.", "Without a U, r²SCAN can turn an insulating oxide or halide with moments into a metal.", "r²SCAN can give a metal moments that are too large, or that the real one lacks, and can choose the wrong order."], "caution": "The crystal's structure or ground state is in some doubt; see the notes after the results.", "structure": {"cell": {"a": 4.014}, "sites": [["Ba", "1a", 0, 0, 0], ["Ru", "1b", 0.5, 0.5, 0.5], ["O", "3c", 0, 0.5, 0.5]], "relaxed_in": "r²SCAN", "starting_structure": "a calculated one from the Materials Project"}, "values": {"plasma_frequency_eV": 4.2, "rms_fermi_velocity_1e5_m_per_s": 5.96, "resistivity_times_mean_free_path_1e-16_ohm_m2": 16.8, "spin_polarisation_of_current_percent": -43}, "ground_state": {"method": "r²SCAN", "program": "dft", "energy_above_hull_meV_per_atom": 31, "magnetic_order": "ferromagnetic"}, "notes_on_the_results": {"notes": ["The mean plasma frequency is 2.24 eV for the majority spin and 3.55 eV for the minority spin, which add in squares. In these sums the two spins have 0.05 and 0.20 states per eV and atom, with root-mean-square velocities of 7.14 and 5.63 × 10⁵ m/s. With one relaxation time, the current's spin polarisation is 43%, in favour of the minority spin.", "The remaining notes are on the crystal's structure and ground state.", "The crystal lies 31 meV per atom above another structure of this formula, one from the Materials Project in space group P6_3/mmc.", "The ground state leaves out spin–orbit coupling, which is strong on Ru, and can change or remove the moments, and with them the order and any gap."]}, "run_times": {"this_property": ["r²SCAN single point with band energies, 2 runs (5 atoms, 12×12×12 k-mesh, spin-polarised): 14 s (bands at 140 k-points) and 16 s (bands at 55 k-points) on 4 vCPUs (AMD EPYC).", "r²SCAN single point with band energies (5 atoms, 12×12×12 k-mesh, bands at 320 k-points, spin-polarised): 11 s on 16 vCPUs (AMD EPYC).", "BoltzTraP2, band interpolation and Boltzmann transport, 2 runs (5 atoms, 10 bands): 12 s (140 irreducible k-points) and 14 s (55 irreducible k-points) on 4 vCPUs (AMD EPYC).", "Together these used 6.7 vCPU-minutes."]}}